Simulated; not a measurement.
{"formula": "Nb4VRu5", "space_group": "P4/mmm", "property": "orbital make-up of the electronic states", "method": {"name": "r²SCAN, with Löwdin's projections of the states", "program": "our DFT code", "known_error": "In our tests on 61 crystals, our DFT code and VASP agreed within 0.05 eV on a centre and 1 point on a share nine times in ten, but another choice of orbitals often changes a share by 10 to 60% of itself, and typically moves a centre by 0.1 eV, or by 0.3 for an early metal's d and 0.7 for a metal's p."}, "notes": ["Our DFT code projects the states on free atoms' orbitals, made orthogonal by Löwdin's method, and our own script averages over energy, so counts and shares are approximate.", "A shell's centre is the mean energy of the middle 80% of its filled states, over all its element's atoms, and its marks are the means around their 10% and 90% points. Its count includes its share of the bonds, so a formally empty shell has one too.", "Energies are from the Fermi level, and states are counted down to −12 eV, or −17 for Nb 4d and V 3d. A shell may have gaps between its marks, so its centre is a mean and needn't be a level. Weight in a distant band can pull a mark far out, and the centre too.", "Densities of states are of both spins, and are converged to about 5%, except beside narrow peaks and in dips. Those at the Fermi level are averaged over about 0.1 eV, so beside a steep edge they take in its tail.", "The rest of the states lies in shells that aren't named, such as most elements' outer s, or in no orbital, as between the atoms. Most metals' empty p shells aren't projected on, so their neighbours' counts and shares take in part of that weight."], "structure": {"cell": {"a": 3.01, "c": 16.919}, "sites": [["Nb", "2g", 0, 0, 0.1941], ["Nb", "2g", 0, 0, 0.3985], ["V", "1a", 0, 0, 0], ["Ru", "1d", 0.5, 0.5, 0.5], ["Ru", "2h", 0.5, 0.5, 0.0843], ["Ru", "2h", 0.5, 0.5, 0.3034]], "relaxed_in": "r²SCAN", "starting_structure": "a calculated one from the Alexandria database"}, "values": {"filled_shells": {"Nb 4d": {"electrons_per_atom": 4.1, "centre_eV": -3.0, "lower_mark_eV": -5.0, "upper_mark_eV": -0.5}, "V 3d": {"electrons_per_atom": 3.7, "centre_eV": -2.91, "lower_mark_eV": -4.9, "upper_mark_eV": -0.6}, "Ru 4d": {"electrons_per_atom": 7.3, "centre_eV": -3.14, "lower_mark_eV": -4.9, "upper_mark_eV": -1.2}}, "states_at_the_fermi_level_per_eV_per_atom": 0.98, "mean_states_per_eV_per_atom_in_ranges_from_the_fermi_level": {"−1.5 to 0 eV": 0.67, "−0.3 to 0 eV": 0.91, "0 to 0.3 eV": 1.02, "0 to 1.5 eV": 1.28}, "shares_at_the_fermi_level_percent": {"Nb 4d": 43, "Ru 4d": 39, "V 3d": 9, "the rest": 9}, "states_at_the_fermi_level_per_eV_per_atom_of_its_element": {"Nb 4d": 1.06, "V 3d": 0.88, "Ru 4d": 0.76}}, "ground_state": {"method": "r²SCAN", "program": "our DFT code", "energy_above_hull_meV_per_atom": 67, "magnetic_order": "none"}, "notes_on_the_results": {"notes": ["Within 1.5 eV of the Fermi level the density of states, per eV and atom and averaged over about 0.1 eV, is highest (1.58) at +1.35 eV. Within 1.5 eV of the Fermi level it is lowest (0.42) at −0.80 eV."]}, "run_times": {"this_property": ["Our DFT code, r²SCAN single point with density of states (10 atoms, 432 k-points, 1,936-point k-mesh for the density of states): 22 s on 16 vCPUs (AMD EPYC)."]}}